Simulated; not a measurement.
{"formula": "VWRhPt", "space_group": "Pmmm", "property": "electric field gradients and quadrupole couplings", "method": {"name": "r²SCAN", "program": "dft", "known_error": "These runs use's own PAW data, which differ from the ground state's."}, "notes": ["The gradients are for atoms at rest. Vzz is the tensor's principal value of largest size. A coupling is the size of eQVzz/h, for the isotope's tabulated quadrupole moment Q (Stone, IAEA, INDC(NDS)-0833, 2021).", "Spin–orbit coupling is left out, which can move the gradients at and beside W and Pt. In our tests it moved some heavy elements' by next to nothing, and Bi's in Bi₂Se₃ by over half.", "We haven't compared a gradient at W and Pt with measurement, so the known error doesn't cover it."], "caution": "Some of these results are doubtful; see the notes after them.", "structure": {"cell": {"a": 3.798, "b": 3.85, "c": 3.91}, "sites": [["V", "1a", 0, 0, 0], ["W", "1f", 0.5, 0.5, 0], ["Rh", "1g", 0, 0.5, 0.5], ["Pt", "1d", 0.5, 0, 0.5]], "relaxed_in": "r²SCAN", "starting_structure": "a calculated one from the Alexandria database"}, "values": {"sites": {"V": {"Vzz_1e21_V_per_m2": 2.94, "asymmetry": 0.09, "isotope": "51V", "quadrupole_coupling_size_MHz": 3.69, "highest_NQR_line_MHz": 0.791}, "W": {"Vzz_1e21_V_per_m2": 1.89, "asymmetry": 0.83}, "Rh": {"Vzz_1e21_V_per_m2": -1.81, "asymmetry": 0.43}, "Pt": {"Vzz_1e21_V_per_m2": -4.35, "asymmetry": 0.91, "Vzz_axis": "along c"}}}, "ground_state": {"method": "r²SCAN", "program": "dft", "energy_above_hull_meV_per_atom": 66, "magnetic_order": "none"}, "notes_on_the_results": {"notes": ["By Löwdin's projections in the DFT code, Pt's d orbitals hold 8.79 electrons, and dxy + dx²−y² − (dxz + dyz)/2 − dz² is +0.03, with z along the axis of Vzz. These counts move charge from anions to cations, so they compare only between sites with like neighbours, and to about 0.03 electron. A positive imbalance makes Vzz more positive, but uneven p orbitals, which aren't counted, often outweigh it.", "The gradient at Pt is what is left of large parts that cancel.", "At V, W and Rh, a coarser mesh of k-points may change the gradient by up to a quarter, or by 0.04 × 10²¹ V/m² where it is small.", "Where the asymmetry is near 1, Vzz's sign and axis say little."]}, "run_times": {"this_property": ["r²SCAN single point with electric field gradients (4 atoms, 17,640 k-points): 1.9 min on 4 vCPUs (Intel Xeon).", "r²SCAN single point with electric field gradients on a coarser k-mesh as a check (4 atoms, 6,750 k-points): 97 s on 4 vCPUs (Intel Xeon).", "r²SCAN single point (4 atoms, 3,456 k-points): 33 s on 4 vCPUs (AMD EPYC).", "Together these used 16 vCPU-minutes."]}}